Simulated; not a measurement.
{"formula": "C10H15N9Zn", "space_group": "P-1", "property": "electric field gradients and quadrupole couplings", "method": {"name": "r²SCAN+rVV10", "program": "dft", "known_error": "In our tests on 74 crystals, 83 quadrupole couplings of various elements lay typically 10% from the measured ones, and within 25% four times in five, though small ones can be far off."}, "notes": ["The gradients are for atoms at rest. Vzz is the tensor's principal value of largest size. A coupling is the size of eQVzz/h, for the isotope's tabulated quadrupole moment Q (Stone, IAEA, INDC(NDS)-0833, 2021). A site's number counts its element's sites in the structure's order.", "Our tests had no ²H, and no ¹⁴N in a molecule. Where water or a CH₃, NH₃ or NH₄ group turns, a measured coupling is an average, and can be far smaller.", "The remaining notes are on the crystal's structure and ground state.", "r²SCAN makes azides too stable beside N₂. So an azide can seem stable though the real one would release energy by giving off N₂.", "In a crystal of molecules, the gap in r²SCAN+rVV10 was typically 35 to 45% narrower than by G₀W₀ in our tests."], "caution": "Some of these results are doubtful; see the notes after them.", "structure": {"cell": {"a": 7.035, "b": 9.254, "c": 11.385, "alpha": 70.69, "beta": 73.88, "gamma": 71.43}, "sites": [["Zn", "2i", 0.2208, 0.1031, 0.2691], ["C", "2i", 0.0286, 0.2212, 0.8989], ["C", "2i", 0.0176, 0.5963, 0.6785], ["C", "2i", 0.0609, 0.0075, 0.8159], ["C", "2i", 0.0838, 0.2082, 0.5123], ["C", "2i", 0.151, 0.0885, 0.8591], ["C", "2i", 0.1787, 0.8657, 0.7735], ["C", "2i", 0.1856, 0.666, 0.6794], ["C", "2i", 0.1781, 0.7343, 0.1042], ["C", "2i", 0.256, 0.8222, 0.149], ["C", "2i", 0.3229, 0.3445, 0.3598], ["N", "2i", 0.0887, 0.8057, 0.7257], ["N", "2i", 0.1492, 0.2801, 0.377], ["N", "2i", 0.1392, 0.9477, 0.1893], ["N", "2i", 0.3031, 0.4491, 0.961], ["N", "2i", 0.3418, 0.33, 0.0369], ["N", "2i", 0.3911, 0.2058, 0.1111], ["N", "2i", 0.4001, 0.9386, 0.3807], ["N", "2i", 0.4739, 0.8067, 0.3696], ["N", "2i", 0.4517, 0.322, 0.6365], ["H", "2i", 0.0354, 0.8513, 0.4735], ["H", "2i", 0.0481, 0.4579, 0.2239], ["H", "2i", 0.0248, 0.2976, 0.5662], ["H", "2i", 0.0928, 0.289, 0.9324], ["H", "2i", 0.0826, 0.5036, 0.6281], ["H", "2i", 0.2152, 0.1207, 0.5478], ["H", "2i", 0.2726, 0.7006, 0.5834], ["H", "2i", 0.2837, 0.4369, 0.4092], ["H", "2i", 0.2788, 0.634, 0.0707], ["H", "2i", 0.3122, 0.0451, 0.8629], ["H", "2i", 0.2906, 0.578, 0.7383], ["H", "2i", 0.3373, 0.8177, 0.7856], ["H", "2i", 0.376, 0.3942, 0.259], ["H", "2i", 0.4168, 0.7903, 0.1527], ["H", "2i", 0.445, 0.2482, 0.3984]], "relaxed_in": "r²SCAN+rVV10", "starting_structure": "a measured one from the Crystallography Open Database"}, "values": {"sites": {"Zn": {"Vzz_1e21_V_per_m2": -3.27, "asymmetry": 0.32, "isotope": "67Zn", "quadrupole_coupling_size_MHz": 9.64, "highest_NQR_line_MHz": 2.84}, "C1": {"Vzz_1e21_V_per_m2": 3.98, "asymmetry": 0.04}, "C2": {"Vzz_1e21_V_per_m2": 2.45, "asymmetry": 0.29}, "C3": {"Vzz_1e21_V_per_m2": 2.35, "asymmetry": 0.86}, "C4": {"Vzz_1e21_V_per_m2": 2.68, "asymmetry": 0.2}, "C5": {"Vzz_1e21_V_per_m2": 3.32, "asymmetry": 0.11}, "C6": {"Vzz_1e21_V_per_m2": 4.04, "asymmetry": 0.24}, "C7": {"Vzz_1e21_V_per_m2": 2.95, "asymmetry": 0.35}, "C8": {"Vzz_1e21_V_per_m2": 3.43, "asymmetry": 0.11}, "C9": {"Vzz_1e21_V_per_m2": 3.32, "asymmetry": 0.71}, "C10": {"Vzz_1e21_V_per_m2": 2.69, "asymmetry": 0.04}, "N1": {"Vzz_1e21_V_per_m2": -6.87, "asymmetry": 0.21, "Vzz_axis": "at 56° to its shortest bond (to C)", "isotope": "14N", "quadrupole_coupling_size_MHz": 3.4, "highest_NQR_line_MHz": 2.73}, "N2": {"Vzz_1e21_V_per_m2": -8.98, "asymmetry": 0.03, "Vzz_axis": "at 72° to its shortest bond (to C)", "isotope": "14N", "quadrupole_coupling_size_MHz": 4.44, "highest_NQR_line_MHz": 3.36}, "N3": {"Vzz_1e21_V_per_m2": -7.55, "asymmetry": 0.17, "Vzz_axis": "at 58° to its shortest bond (to C)", "isotope": "14N", "quadrupole_coupling_size_MHz": 3.73, "highest_NQR_line_MHz": 2.95}, "N4": {"Vzz_1e21_V_per_m2": 2.1, "asymmetry": 0.9, "Vzz_axis": "towards a neighbouring N", "isotope": "14N", "quadrupole_coupling_size_MHz": 1.04, "highest_NQR_line_MHz": 1.01}, "N5": {"Vzz_1e21_V_per_m2": -1.12, "asymmetry": 0.33, "Vzz_axis": "at 13° to its shortest bond (to N)", "isotope": "14N", "quadrupole_coupling_size_MHz": 0.555, "highest_NQR_line_MHz": 0.462}, "N6": {"Vzz_1e21_V_per_m2": 6.3, "asymmetry": 0.15, "Vzz_axis": "towards a neighbouring N", "isotope": "14N", "quadrupole_coupling_size_MHz": 3.11, "highest_NQR_line_MHz": 2.45}, "N7": {"Vzz_1e21_V_per_m2": 6.54, "asymmetry": 0.13, "Vzz_axis": "towards a neighbouring N", "isotope": "14N", "quadrupole_coupling_size_MHz": 3.23, "highest_NQR_line_MHz": 2.53}, "N8": {"Vzz_1e21_V_per_m2": -1.16, "asymmetry": 0.32, "Vzz_axis": "at 13° to its shortest bond (to N)", "isotope": "14N", "quadrupole_coupling_size_MHz": 0.575, "highest_NQR_line_MHz": 0.476}, "N9": {"Vzz_1e21_V_per_m2": -1.64, "asymmetry": 0.85, "Vzz_axis": "at 89° to its shortest bond (to N)", "isotope": "14N", "quadrupole_coupling_size_MHz": 0.813, "highest_NQR_line_MHz": 0.782}, "H1": {"Vzz_1e21_V_per_m2": 2.72, "asymmetry": 0.07, "isotope": "2H", "quadrupole_coupling_size_MHz": 0.188, "highest_NQR_line_MHz": 0.144}, "H2": {"Vzz_1e21_V_per_m2": 2.7, "asymmetry": 0.06, "isotope": "2H", "quadrupole_coupling_size_MHz": 0.186, "highest_NQR_line_MHz": 0.142}, "H3": {"Vzz_1e21_V_per_m2": 2.66, "asymmetry": 0.07, "isotope": "2H", "quadrupole_coupling_size_MHz": 0.184, "highest_NQR_line_MHz": 0.141}, "H4": {"Vzz_1e21_V_per_m2": 2.79, "asymmetry": 0.04, "isotope": "2H", "quadrupole_coupling_size_MHz": 0.193, "highest_NQR_line_MHz": 0.147}, "H5": {"Vzz_1e21_V_per_m2": 2.63, "asymmetry": 0.04, "isotope": "2H", "quadrupole_coupling_size_MHz": 0.182, "highest_NQR_line_MHz": 0.138}, "H6": {"Vzz_1e21_V_per_m2": 2.71, "asymmetry": 0.08, "isotope": "2H", "quadrupole_coupling_size_MHz": 0.188, "highest_NQR_line_MHz": 0.144}, "H7": {"Vzz_1e21_V_per_m2": 2.71, "asymmetry": 0.04, "isotope": "2H", "quadrupole_coupling_size_MHz": 0.187, "highest_NQR_line_MHz": 0.142}, "H8": {"Vzz_1e21_V_per_m2": 2.64, "asymmetry": 0.07, "isotope": "2H", "quadrupole_coupling_size_MHz": 0.183, "highest_NQR_line_MHz": 0.14}, "H9": {"Vzz_1e21_V_per_m2": 2.77, "asymmetry": 0.04, "isotope": "2H", "quadrupole_coupling_size_MHz": 0.191, "highest_NQR_line_MHz": 0.145}, "H10": {"Vzz_1e21_V_per_m2": 2.81, "asymmetry": 0.06, "isotope": "2H", "quadrupole_coupling_size_MHz": 0.194, "highest_NQR_line_MHz": 0.148}, "H11": {"Vzz_1e21_V_per_m2": 2.66, "asymmetry": 0.05, "isotope": "2H", "quadrupole_coupling_size_MHz": 0.184, "highest_NQR_line_MHz": 0.14}, "H12": {"Vzz_1e21_V_per_m2": 2.59, "asymmetry": 0.05, "isotope": "2H", "quadrupole_coupling_size_MHz": 0.179, "highest_NQR_line_MHz": 0.137}, "H13": {"Vzz_1e21_V_per_m2": 2.74, "asymmetry": 0.07, "isotope": "2H", "quadrupole_coupling_size_MHz": 0.19, "highest_NQR_line_MHz": 0.145}, "H14": {"Vzz_1e21_V_per_m2": 2.8, "asymmetry": 0.09, "isotope": "2H", "quadrupole_coupling_size_MHz": 0.194, "highest_NQR_line_MHz": 0.149}, "H15": {"Vzz_1e21_V_per_m2": 2.73, "asymmetry": 0.06, "isotope": "2H", "quadrupole_coupling_size_MHz": 0.189, "highest_NQR_line_MHz": 0.144}}}, "ground_state": {"method": "r²SCAN+rVV10", "program": "dft", "energy_above_hull_meV_per_atom": 258, "magnetic_order": "none"}, "notes_on_the_results": {"notes": ["By Löwdin's projections, N1's p orbital along the axis of Vzz holds 1.58 electrons, and the two across it 1.20 each on average; N2's p orbital along the axis of Vzz holds 1.65 electrons, and the two across it 1.15 each on average; N3's p orbital along the axis of Vzz holds 1.60 electrons, and the two across it 1.19 each on average. These counts move charge from anions to cations, so they compare only between sites with like neighbours, and to about 0.03 electron. In our tests such counts followed large changes of a gradient, but not always those of about 10%.", "Where the asymmetry is near 1, Vzz's sign and axis say little.", "The remaining notes are on the crystal's structure and ground state.", "Its volume ends 8% smaller than in the measured structure from which it began. The calculation leaves out thermal and zero-point expansion."]}, "run_times": {"this_property": ["r²SCAN+rVV10 single point with electric field gradients (70 atoms, 72 k-points): 49 s on 16 vCPUs (Intel Xeon).", "r²SCAN+rVV10 single point (70 atoms, 72 k-points): 46 s on 16 vCPUs (AMD EPYC).", "Together these used 25 vCPU-minutes."]}}